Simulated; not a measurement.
{"material": "Cmcm ScGe(010) on P4/mmm TiAlN₂(001) [rock salt (100)]", "family": "joints between two conductors", "design": {"substrate": "TiAlN2", "film": "ScGe", "fit": 1}, "method": "One abrupt interface between two stoichiometric slabs in vacuum, at 0 K, with the film strained to the substrate. Indices are on the axes of each space group's standard setting. Each crystal was relaxed beforehand in r²SCAN+rVV10 in VASP. The learned potential PET-MAD ranked its faces and endings, and with D3 chose the arrangement, and but for magnetic metals and some other magnets set the film's thinning and inner displacements and each slab's far face, which DFT holds as they are. r²SCAN+rVV10 in our DFT code (PAW, 480 eV, dipole correction) relaxed up to 6 Å on each side of the interface, and the same atoms of each slab alone, for up to three pairs of endings. The values are those of the pair with the highest work of separation less the cost of its two cuts, which is the potential's less what the bare slabs gain in DFT.", "check_against_measurements": {"summary": "The works were compared with published values for 30 pairs. The 6 pairs of solid elements, whose values rest on estimated surface energies, were 0.27 J/m² off (root mean square), but the 24 of a metal on a carbide, nitride or boride, mostly measured as liquid drops and then raised by 28% (the median by which the solid metals' calculated surface energies exceed their liquids' measured surface tensions), were 1.3 J/m² too high on average, and their differences hardly beat predicting none (1.15 against 1.26 J/m²). The work functions of 41 faces, nearly all of elements, were 0.31 eV off, and 0.11 eV too low on average. Works between other compounds, and the distance, are unchecked. About a fifth of the library was added after this comparison: most of its magnets, ordered alloys and semimetals, every crystal of over 24 atoms, and those with Pr, Nd or a noble gas.", "properties": {"work of separation": {"bar": "missed, with an error in a change of 1.18 J/m², against a bar of 0.45 and 1.44 for predicting no change", "least_change_taken_as_resolved": "1.45 J/m²"}, "contact potential": {"bar": "missed, with an error in a change of 0.41 eV, against a bar of 0.30 and 0.82 for predicting no change", "least_change_taken_as_resolved": "0.45 eV"}}}, "warnings": ["Under this face, TiAlN₂'s ordered cell has planes with unlike shares of Al and Ti, where a random alloy's are alike. So its bare levels and the values belong to this ordering and ending, and needn't be the alloy's.", "TiAlN₂ is a small ordered cell, which stands for a crystal whose mixed atoms are usually disordered.", "Nothing tests how far the two crystals would react in time, or whether this interface could be grown. Other faces, endings or oxygen contents can give very different values."], "substrate": {"formula": "TiAlN2", "space_group": "P4/mmm", "lattice_lengths_A": [2.923, 2.923, 4.207], "face": "(001)", "cells_in_the_ending": 1, "outer_planes_before_relaxing": "TiN, AlN at 2.1 Å", "on_the_relaxed_bare_face": "each element's outermost atom lies at a depth of 0.0 Å for N, 0.0 Å for Ti and 2.1 Å for Al", "bare_work_function_eV": 1.64}, "film": {"formula": "ScGe", "space_group": "Cmcm", "lattice_lengths_A": [4.009, 10.064, 3.758], "face": "(010)", "cells_in_the_ending": 1, "outer_planes_before_relaxing": "Sc, Ge at 0.5 Å, Ge at 2.3 Å, Sc at 2.7 Å", "on_the_relaxed_bare_face": "each element's outermost atom lies at a depth of 0.0 Å for Sc and 0.2 Å for Ge", "note": "The lattice lengths are the unstrained crystal's, and the bare levels the strained film's.", "bare_work_function_eV": 3.02}, "fit": "5 cells of ScGe(010) on 9 of TiAlN₂(001), with [201] along [100], in 76.9 Å² and 168 atoms; the film is strained by +4.4% and −2.2% in the plane and +0.0% along its normal", "values": {"work_of_separation_J_per_m2": 1.61, "shortest_distance_across_A": 2.42, "contact_potential_eV": 1.37}, "standard_errors": {}, "definitions": {"work_of_separation_J_per_m2": "The energy to part the interface into two relaxed slabs, with the film still strained.", "shortest_distance_across_A": "The shortest distance between an atom of the substrate and one of the film.", "contact_potential_eV": "The film's work function less the substrate's, on the bare faces that join."}, "search": ["the learned potential PET-MAD, with D3's dispersion, relaxed 32 placings of 2 pairs of endings, and has a work of separation of 1.60 J/m² for this one", "TiAlN₂ ends, before relaxing and in one cell of its face, in TiN, AlN at 2.1 Å", "ScGe ends, before relaxing and in one cell of its face, in Sc, Ge at 0.5 Å, Ge at 2.3 Å, Sc at 2.7 Å", "TiAlN₂'s indices are on its ordered cell's axes, and its (001) is the (100) face of its parent rock salt"], "other_endings": ["in the same DFT with TiAlN₂ ending in AlN, TiN at 2.1 Å, which ranks 0.51 J/m² behind: contact potential +0.45 eV and work of separation 1.11 J/m², with a bare work function of 2.57 eV for TiAlN₂ and Sc–N nearest across (its joined cell's furthest atom, of Ge, moved 0.29 Å)"], "bonding": "shortest distance across 2.42 Å (Ge–N, the film's atom first); contacts within 1.17 times their covalent radii and 0.7 Å of both atoms' shortest: Sc–N 5.2 per nm² at 2.51–2.55 Å, Ge–Ti 10.4 per nm² at 2.80–2.95 Å, Sc–Ti 11.7 per nm² at 2.87–3.01 Å", "structure": {"cell_A": [[8.77, 0.0, 0.0], [0.0, 8.77, 0.0], [0.0, 0.0, 40.32]], "symbols": "Al N Ti N Al N Ti N Al N Ti N Al N Ti N Al N Ti N Al N Ti N Al N Ti N Al N Ti N Al N Ti N Al N Ti N Al N Ti N Al N Ti N Al N Ti N Al N Ti N Al N Ti N Al N Ti N Al N Ti N Al N Ti N Al N Ti N Al N Ti N Al N Ti N Al N Ti N Al N Ti N Al N Ti N Al N Ti N Al N Ti N Al N Ti N Sc Ge Ge Sc Sc Ge Ge Sc Sc Ge Ge Sc Sc Ge Ge Sc Sc Ge Ge Sc Sc Ge Ge Sc Sc Ge Ge Sc Sc Ge Ge Sc Sc Ge Ge Sc Sc Ge Ge Sc Sc Ge Ge Sc Sc Ge Ge Sc Sc Ge Ge Sc Sc Ge Ge Sc Sc Ge Ge Sc", "substrate_atoms": 108, "positions_from_the_learned_potential_A": [[8.77, 0.0, 7.46], [1.46, 1.46, 7.37], [1.46, 1.46, 9.53], [8.77, 8.77, 9.53], [0.0, 0.0, 11.61], [1.46, 1.46, 11.61], [1.45, 1.46, 13.7], [0.0, 8.77, 13.68], [0.02, 0.03, 15.83], [1.44, 1.46, 15.78], [1.51, 1.49, 17.99], [0.05, 0.0, 17.89], [8.77, 2.93, 7.46], [1.46, 4.39, 7.37], [1.46, 4.38, 9.53], [8.77, 2.92, 9.53], [0.0, 2.92, 11.61], [1.46, 4.39, 11.61], [1.46, 4.38, 13.7], [8.77, 2.92, 13.68], [8.76, 2.9, 15.83], [1.46, 4.37, 15.76], [1.41, 4.34, 17.87], [8.73, 2.91, 17.88], [8.77, 5.85, 7.46], [1.46, 7.31, 7.37], [1.46, 7.31, 9.53], [8.77, 5.85, 9.53], [0.0, 5.85, 11.61], [1.46, 7.31, 11.61], [1.47, 7.31, 13.7], [0.0, 5.85, 13.67], [0.0, 5.85, 15.72], [1.47, 7.3, 15.76], [1.5, 7.26, 17.86], [0.0, 5.84, 17.62], [2.92, 0.0, 7.46], [4.38, 1.46, 7.37], [4.38, 1.46, 9.53], [2.92, 8.77, 9.53], [2.92, 0.0, 11.61], [4.39, 1.46, 11.61], [4.39, 1.46, 13.69], [2.92, 8.77, 13.68], [2.91, 8.74, 15.76], [4.39, 1.46, 15.72], [4.39, 1.46, 17.65], [2.93, 0.01, 17.7], [2.92, 2.93, 7.46], [4.38, 4.39, 7.37], [4.38, 4.38, 9.53], [2.92, 2.92, 9.53], [2.92, 2.92, 11.61], [4.39, 4.39, 11.61], [4.39, 4.39, 13.7], [2.92, 2.92, 13.68], [2.9, 2.94, 15.77], [4.39, 4.41, 15.78], [4.42, 4.36, 17.97], [2.94, 2.92, 17.72], [2.92, 5.85, 7.46], [4.38, 7.31, 7.37], [4.38, 7.31, 9.53], [2.92, 5.85, 9.53], [2.92, 5.85, 11.61], [4.39, 7.31, 11.61], [4.39, 7.3, 13.7], [2.92, 5.84, 13.68], [2.95, 5.83, 15.83], [4.39, 7.28, 15.78], [4.35, 7.34, 17.98], [2.92, 5.8, 17.88], [5.85, 0.0, 7.46], [7.3, 1.46, 7.37], [7.31, 1.46, 9.53], [5.85, 8.77, 9.53], [5.85, 0.0, 11.61], [7.31, 1.46, 11.61], [7.32, 1.46, 13.7], [5.85, 8.77, 13.68], [5.88, 8.75, 15.77], [7.33, 1.46, 15.78], [7.27, 1.43, 17.99], [5.83, 8.77, 17.72], [5.85, 2.93, 7.46], [7.3, 4.39, 7.37], [7.31, 4.38, 9.53], [5.85, 2.92, 9.53], [5.85, 2.92, 11.61], [7.31, 4.39, 11.61], [7.31, 4.38, 13.7], [5.85, 2.92, 13.68], [5.87, 2.95, 15.76], [7.3, 4.39, 15.76], [7.27, 4.43, 17.85], [5.85, 2.92, 17.7], [5.85, 5.85, 7.46], [7.3, 7.31, 7.37], [7.31, 7.31, 9.53], [5.85, 5.85, 9.53], [5.85, 5.85, 11.61], [7.31, 7.31, 11.61], [7.31, 7.31, 13.7], [5.85, 5.85, 13.68], [5.83, 5.87, 15.83], [7.32, 7.32, 15.76], [7.36, 7.34, 17.87], [5.85, 5.89, 17.88], [0.0, 1.45, 32.95], [7.9, 7.59, 32.73], [7.02, 0.57, 30.81], [6.14, 6.71, 30.34], [7.02, 0.57, 28.08], [0.88, 8.47, 27.6], [5.26, 8.47, 25.8], [7.89, 7.59, 25.31], [0.0, 1.45, 23.04], [7.89, 7.56, 22.54], [6.93, 0.65, 20.75], [6.11, 6.55, 20.34], [5.26, 8.47, 32.95], [4.39, 5.83, 32.73], [3.51, 7.59, 30.81], [2.63, 4.96, 30.34], [3.51, 7.59, 28.08], [6.14, 6.71, 27.6], [1.75, 6.71, 25.8], [4.39, 5.84, 25.31], [5.3, 8.48, 23.05], [4.39, 5.83, 22.57], [3.51, 7.62, 20.77], [2.66, 5.12, 20.35], [1.76, 6.71, 32.95], [0.88, 4.08, 32.73], [0.0, 5.84, 30.81], [7.9, 3.2, 30.34], [8.77, 5.83, 28.08], [2.63, 4.96, 27.6], [7.02, 4.96, 25.8], [0.88, 4.08, 25.31], [1.72, 6.69, 23.04], [0.88, 4.12, 22.54], [0.0, 5.84, 19.89], [8.14, 3.16, 20.33], [7.02, 4.96, 32.95], [6.14, 2.33, 32.73], [5.26, 4.08, 30.81], [4.39, 1.45, 30.34], [5.26, 4.08, 28.08], [7.89, 3.2, 27.6], [3.51, 3.21, 25.8], [6.14, 2.33, 25.31], [7.06, 4.98, 23.04], [6.17, 2.37, 22.62], [5.27, 4.05, 20.77], [4.38, 1.44, 20.53], [3.51, 3.2, 32.95], [2.63, 0.57, 32.73], [1.76, 2.33, 30.81], [0.88, 8.47, 30.34], [1.75, 2.33, 28.08], [4.38, 1.45, 27.6], [0.0, 1.45, 25.8], [2.63, 0.57, 25.31], [3.48, 3.19, 23.05], [2.6, 0.54, 22.62], [1.84, 2.26, 20.75], [0.63, 8.53, 20.33]], "relaxed_positions_A": [[8.77, 0.0, 7.46], [1.46, 1.46, 7.37], [1.46, 1.46, 9.53], [8.77, 8.77, 9.53], [0.0, 0.0, 11.61], [1.46, 1.46, 11.61], [1.41, 1.47, 13.72], [0.0, 8.75, 13.68], [0.02, 0.03, 15.91], [1.43, 1.46, 15.81], [1.5, 1.51, 18.14], [0.05, 0.01, 17.97], [8.77, 2.93, 7.46], [1.46, 4.39, 7.37], [1.46, 4.38, 9.53], [8.77, 2.92, 9.53], [0.0, 2.92, 11.61], [1.46, 4.39, 11.61], [1.48, 4.36, 13.71], [8.77, 2.94, 13.68], [8.75, 2.89, 15.91], [1.47, 4.37, 15.8], [1.4, 4.36, 17.97], [8.72, 2.92, 17.97], [8.77, 5.85, 7.46], [1.46, 7.31, 7.37], [1.46, 7.31, 9.53], [8.77, 5.85, 9.53], [0.0, 5.85, 11.61], [1.46, 7.31, 11.61], [1.48, 7.32, 13.71], [0.0, 5.85, 13.7], [-0.0, 5.85, 15.75], [1.48, 7.31, 15.8], [1.49, 7.25, 17.95], [0.0, 5.85, 17.64], [2.92, 0.0, 7.46], [4.38, 1.46, 7.37], [4.38, 1.46, 9.53], [2.92, 8.77, 9.53], [2.92, 0.0, 11.61], [4.39, 1.46, 11.61], [4.38, 1.46, 13.7], [2.93, 8.78, 13.7], [2.9, 8.75, 15.8], [4.39, 1.46, 15.73], [4.39, 1.46, 17.7], [2.94, 0.02, 17.74], [2.92, 2.93, 7.46], [4.38, 4.39, 7.37], [4.38, 4.38, 9.53], [2.92, 2.92, 9.53], [2.92, 2.92, 11.61], [4.39, 4.39, 11.61], [4.38, 4.43, 13.72], [2.93, 2.92, 13.7], [2.89, 2.94, 15.82], [4.38, 4.42, 15.81], [4.43, 4.37, 18.08], [2.94, 2.91, 17.77], [2.92, 5.85, 7.46], [4.38, 7.31, 7.37], [4.38, 7.31, 9.53], [2.92, 5.85, 9.53], [2.92, 5.85, 11.61], [4.39, 7.31, 11.61], [4.39, 7.26, 13.72], [2.9, 5.85, 13.69], [2.94, 5.83, 15.89], [4.39, 7.27, 15.81], [4.34, 7.32, 18.08], [2.92, 5.8, 17.96], [5.85, 0.0, 7.46], [7.3, 1.46, 7.37], [7.31, 1.46, 9.53], [5.85, 8.77, 9.53], [5.85, 0.0, 11.61], [7.31, 1.46, 11.61], [7.36, 1.46, 13.72], [5.84, 8.78, 13.7], [5.88, 8.75, 15.82], [7.34, 1.46, 15.81], [7.27, 1.42, 18.13], [5.83, 8.78, 17.78], [5.85, 2.93, 7.46], [7.3, 4.39, 7.37], [7.31, 4.38, 9.53], [5.85, 2.92, 9.53], [5.85, 2.92, 11.61], [7.31, 4.39, 11.61], [7.29, 4.37, 13.71], [5.84, 2.92, 13.7], [5.87, 2.94, 15.8], [7.3, 4.38, 15.8], [7.28, 4.44, 17.95], [5.84, 2.91, 17.74], [5.85, 5.85, 7.46], [7.3, 7.31, 7.37], [7.31, 7.31, 9.53], [5.85, 5.85, 9.53], [5.85, 5.85, 11.61], [7.31, 7.31, 11.61], [7.29, 7.33, 13.71], [5.87, 5.85, 13.69], [5.83, 5.87, 15.89], [7.3, 7.33, 15.8], [7.37, 7.34, 17.97], [5.85, 5.89, 17.96], [0.0, 1.45, 33.03], [7.9, 7.59, 32.8], [7.02, 0.58, 30.88], [6.14, 6.72, 30.42], [7.01, 0.58, 28.15], [0.87, 8.47, 27.67], [5.26, 8.47, 25.87], [7.89, 7.59, 25.39], [-0.0, 1.46, 23.11], [7.88, 7.57, 22.63], [6.92, 0.61, 20.8], [6.09, 6.55, 20.41], [5.26, 8.47, 33.03], [4.39, 5.84, 32.8], [3.51, 7.59, 30.88], [2.63, 4.96, 30.42], [3.51, 7.59, 28.15], [6.14, 6.72, 27.67], [1.75, 6.72, 25.87], [4.39, 5.84, 25.39], [5.27, 8.48, 23.12], [4.38, 5.84, 22.65], [3.45, 7.66, 20.79], [2.68, 5.13, 20.41], [1.76, 6.72, 33.03], [0.88, 4.09, 32.8], [-0.0, 5.84, 30.88], [7.9, 3.21, 30.42], [8.77, 5.84, 28.15], [2.63, 4.96, 27.67], [7.02, 4.96, 25.87], [0.88, 4.09, 25.39], [1.71, 6.71, 23.1], [0.89, 4.11, 22.63], [-0.0, 5.84, 20.06], [8.13, 3.15, 20.4], [7.02, 4.96, 33.03], [6.14, 2.33, 32.8], [5.26, 4.09, 30.88], [4.39, 1.45, 30.42], [5.26, 4.09, 28.15], [7.89, 3.21, 27.67], [3.51, 3.21, 25.87], [6.14, 2.33, 25.39], [7.06, 4.97, 23.1], [6.16, 2.34, 22.68], [5.31, 4.03, 20.79], [4.38, 1.45, 20.57], [3.51, 3.21, 33.03], [2.63, 0.58, 32.8], [1.75, 2.33, 30.88], [0.88, 8.47, 30.42], [1.75, 2.33, 28.15], [4.38, 1.45, 27.67], [-0.0, 1.46, 25.87], [2.63, 0.58, 25.39], [3.5, 3.2, 23.12], [2.61, 0.57, 22.68], [1.85, 2.31, 20.8], [0.64, 8.54, 20.4]], "largest_force_eV_per_A": 0.047}, "run_times": ["structure search with the learned potential PET-MAD and D3 (168 atoms): 287 s on 16 vCPUs (AMD EPYC).", "r²SCAN+rVV10 relaxation of a slab in our DFT code, 5 runs (60 to 168 atoms): 33 to 457 s each on 16 vCPUs (AMD EPYC, Intel Xeon).", "r²SCAN+rVV10 single point of a slab in our DFT code, 5 runs (60 to 168 atoms): 24 to 310 s each on 16 vCPUs (AMD EPYC, Intel Xeon)."]}